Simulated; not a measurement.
{"material": "amorphous Ti₄₄Si₂₉Ta₂₇ oxide", "family": "optical oxide films and glasses", "design": {"base": "Ti", "second": "Si", "second_percent": 29, "third": "Ta", "third_percent": 27, "fourth": null, "fourth_percent": 0}, "nominal_atomic_percent": {"O": 68.1, "Si": 9.25, "Ta": 8.61, "Ti": 14.04}, "method": "One cell of this glass, which learned potentials quenched from the melt and DFT then relaxed. One cell's values scatter about the glass's. Springs kept the hot anions from pairing. So fast a quench leaves more disorder than a real glass has, and the composition may really crystallise or unmix. VASP then calculated the cells in r²SCAN+rVV10 at one k-point, without spin. A cell counts as relaxed if no force is over 0.15 eV/Å. A learned potential proposes how the ions follow a strain or a field, and directions in which it slides are pinned. That can leave one cell's modulus a fifth too high. The moduli are Voigt's averages, an upper bound. Neighbours are counted within 1.32 times the cation's usual distance to its three nearest anions, and their means are over the cations. The mean bond length averages each kind of bond's median. The formation energy is from the elements' crystals and molecules, whose runs had their own cutoff and k-meshes, with no correction. The electrons' responses are plain r²SCAN's. The spectrum is of independent electrons on a finer mesh, with the empty bands raised by HSE06's shift. Tauc's line is fitted where α is 30,000 to 200,000 per cm, and no gap is given where it ends well below the cells' lowest transitions. The index is at 633 nm, from ε∞ in a finite field, with that spectrum's dispersion.", "check_against_measurements": {"summary": "Against measurements on dense films and bulk glasses of oxides and oxynitrides, this method's mean error, and its root-mean-square error in a change, were: density 1% low and 5% (45 cases); Young's modulus 18% low and 21% (29 cases); index 1% high and 3% (34 cases); dielectric constant κ 3% low and 37% (76 cases); Tauc gap 13% low and 23% (31 cases, and 1 with no value). Over amorphous materials of all sorts, they were 1% high and 2% for 50 bond lengths, and 1% high and 13% for 53 coordination numbers. No formation energy or thermal conductivity was compared.", "properties": {"density": {"bar": "met", "least_change_taken_as_resolved": "12%"}, "Young's modulus": {"bar": "missed, with an error in a change of 21% (23% among films), against a bar of 11% and 64% for predicting no change", "least_change_taken_as_resolved": "26%"}, "refractive index": {"bar": "missed, with an error in a change of 4.1% among films, against a bar of 3.5% and 19% for predicting no change", "least_change_taken_as_resolved": "7%"}, "dielectric constant κ": {"bar": "missed, with an error in a change of 37% (45% among films), against a bar of 15% and 90% for predicting no change", "least_change_taken_as_resolved": "57%"}, "Tauc gap": {"bar": "missed, with an error in a change of 23%, against a bar of 9% and 39% for predicting no change", "least_change_taken_as_resolved": "26%"}, "mean bond length": {"bar": "missed, with an error in a change of 2.7% among films, against a bar of 2% and 22% for predicting no change", "least_change_taken_as_resolved": "4%"}, "mean coordination number": {"bar": "missed, with an error in a change of 13% (15% among films), against a bar of 10% and 69% for predicting no change", "least_change_taken_as_resolved": "17%"}}}, "atoms_in_the_cell": {"O": 71, "Si": 9, "Ta": 10, "Ti": 14}, "density_g_per_cm3": 4.827, "mean_coordination": 5.03, "mean_bond_length_angstrom": 1.861, "formation_energy_ev_per_atom": -3.108, "static_dielectric_constant": 17.205, "refractive_index": 2.048, "tauc_gap_ev": 4.473, "electronic_dielectric_constant": 4.024, "hse06_gap_between_levels_at_gamma_ev": 4.645, "failures": ["It gave no elastic constants. They came out unstable, which this method's noise can cause."], "structure_from_the_learned_potential": {"cubic_cell_side_angstrom": 11.049, "positions_angstrom": {"O": [[3.05, 2.78, 0.002], [6.472, 1.556, 3.741], [8.878, 2.5, 3.165], [3.082, 4.278, 5.822], [2.28, 7.629, 1.563], [1.128, 7.576, 9.607], [3.672, 6.629, 10.317], [4.423, 1.949, 2.27], [3.225, 8.907, 9.416], [9.672, 6.39, 8.632], [2.164, 9.262, 5.202], [8.266, 7.657, 0.485], [2.438, 0.284, 9.657], [0.964, 9.616, 2.894], [8.318, 10.771, 4.902], [0.791, 5.184, 8.016], [7.25, 10.011, 0.823], [1.47, 1.516, 1.723], [8.747, 5.172, 2.473], [0.68, 2.933, 6.607], [1.642, 9.593, 0.31], [5.104, 0.588, 10.471], [5.266, 5.661, 5.994], [4.308, 5.214, 3.415], [10.333, 9.32, 9.929], [6.885, 1.59, 6.292], [2.693, 0.395, 4.109], [2.759, 2.913, 8.652], [10.976, 4.256, 3.991], [1.869, 6.06, 4.342], [1.557, 4.748, 10.561], [10.532, 8.437, 1.242], [3.601, 10.143, 2.203], [9.242, 6.388, 4.598], [4.467, 4.933, 0.827], [5.74, 9.316, 3.29], [5.093, 8.455, 0.657], [1.299, 9.376, 7.633], [9.148, 0.091, 7.314], [7.558, 6.421, 6.828], [6.902, 1.744, 1.177], [1.765, 4.401, 2.23], [9.676, 2.81, 8.229], [3.398, 5.317, 8.392], [8.675, 8.612, 6.53], [2.73, 7.261, 6.75], [4.064, 7.766, 4.389], [7.345, 4.383, 5.065], [0.172, 7.455, 6.227], [9.759, 4.8, 6.349], [5.241, 7.605, 7.891], [5.159, 3.543, 9.656], [9.787, 0.029, 1.413], [0.061, 6.492, 2.578], [4.467, 1.117, 7.915], [4.788, 10.512, 5.438], [6.256, 3.889, 2.401], [11.011, 1.044, 3.794], [8.539, 0.03, 10.107], [6.709, 4.023, 7.604], [6.566, 10.002, 7.69], [7.434, 4.872, 9.956], [9.987, 5.934, 0.034], [6.171, 6.555, 2.158], [10.646, 2.947, 0.96], [9.315, 2.578, 5.547], [10.734, 10.002, 5.551], [8.323, 8.183, 2.811], [0.063, 0.478, 9.155], [7.331, 2.12, 9.458], [7.584, 7.884, 9.223]], "Si": [[10.148, 3.271, 6.764], [9.224, 10.083, 6.084], [6.003, 2.304, 2.403], [1.057, 8.697, 1.576], [5.331, 5.184, 2.157], [1.521, 8.331, 6.398], [0.924, 5.326, 3.279], [6.724, 3.615, 9.174], [6.709, 5.081, 6.386]], "Ta": [[1.124, 9.862, 9.445], [6.612, 8.429, 1.927], [3.681, 5.965, 4.97], [2.086, 4.003, 7.342], [9.08, 4.409, 4.177], [9.167, 9.635, 0.337], [3.607, 4.558, 10.224], [5.677, 0.317, 6.834], [3.91, 9.587, 4.041], [0.267, 6.005, 9.666]], "Ti": [[3.414, 8.261, 0.169], [8.431, 6.392, 10.027], [3.025, 0.834, 2.355], [10.274, 1.627, 2.22], [6.984, 8.145, 7.639], [0.879, 10.659, 4.336], [9.387, 6.842, 2.026], [9.554, 6.725, 6.306], [3.612, 7.3, 8.481], [1.378, 3.279, 0.898], [9.472, 1.038, 8.783], [6.838, 0.719, 10.798], [7.968, 1.489, 4.754], [3.671, 1.474, 9.627]]}}, "structure_relaxed_by_dft": {"cubic_cell_side_angstrom": 10.999, "positions_angstrom": {"O": [[3.036, 2.656, 10.985], [6.529, 1.594, 3.714], [8.899, 2.692, 3.048], [3.194, 4.179, 5.755], [2.639, 7.555, 1.846], [1.174, 7.428, 9.283], [3.598, 6.472, 10.328], [4.438, 2.105, 2.316], [3.159, 8.789, 9.415], [9.603, 6.302, 8.495], [2.153, 9.417, 5.373], [8.285, 7.668, 0.713], [2.359, 0.106, 10.085], [1.382, 9.324, 3.078], [8.096, 10.704, 5.047], [0.798, 5.027, 7.736], [7.209, 10.033, 0.833], [1.313, 1.661, 1.741], [8.694, 5.449, 2.406], [0.723, 2.836, 6.372], [1.487, 8.96, 0.395], [5.165, 0.617, 10.268], [5.282, 5.676, 5.993], [4.3, 5.211, 3.4], [10.277, 9.075, 10.034], [6.527, 1.545, 6.38], [2.578, 0.472, 3.962], [2.819, 2.741, 8.562], [10.895, 4.395, 3.733], [1.855, 5.97, 4.398], [1.564, 4.603, 10.316], [10.365, 8.685, 1.72], [3.496, 10.353, 1.935], [9.348, 6.616, 4.481], [4.487, 4.762, 0.807], [5.404, 9.258, 3.066], [5.117, 8.49, 0.423], [1.211, 9.43, 7.69], [9.154, 0.155, 7.324], [7.584, 6.437, 6.75], [6.87, 1.788, 1.136], [1.786, 4.517, 2.048], [9.807, 2.848, 8.168], [3.353, 5.205, 8.323], [8.693, 8.565, 6.65], [2.767, 7.304, 6.772], [3.893, 7.768, 4.384], [7.353, 4.445, 4.977], [0.225, 7.465, 6.271], [9.752, 4.775, 6.119], [5.299, 7.388, 8.087], [5.251, 3.549, 9.53], [9.689, 0.211, 1.311], [0.334, 6.754, 2.468], [4.038, 0.63, 7.833], [4.623, 10.44, 5.16], [6.342, 3.947, 2.43], [10.858, 0.94, 3.706], [8.491, 10.951, 10.003], [6.855, 4.038, 7.548], [6.405, 9.813, 7.513], [7.503, 4.892, 9.959], [10.123, 5.929, 10.904], [6.062, 6.566, 2.051], [10.536, 3.034, 0.779], [9.215, 2.478, 5.56], [10.576, 9.918, 5.442], [8.012, 8.41, 3.063], [0.037, 0.373, 9.29], [7.486, 2.166, 9.432], [7.682, 7.901, 9.308]], "Si": [[10.158, 3.26, 6.644], [9.13, 10.046, 6.137], [6.034, 2.361, 2.395], [1.058, 8.235, 1.866], [5.308, 5.153, 2.13], [1.549, 8.387, 6.482], [1.02, 5.405, 3.165], [6.837, 3.641, 9.123], [6.741, 5.095, 6.335]], "Ta": [[1.106, 9.66, 9.551], [6.455, 8.433, 1.815], [3.696, 5.974, 4.967], [2.149, 3.827, 7.21], [9.0, 4.403, 3.939], [9.119, 9.596, 0.413], [3.648, 4.409, 10.136], [5.375, 0.113, 6.706], [3.59, 9.539, 3.789], [0.291, 5.87, 9.386]], "Ti": [[3.397, 8.106, 0.235], [8.52, 6.393, 10.113], [2.986, 1.034, 2.255], [10.255, 1.709, 2.124], [6.989, 8.04, 7.725], [0.826, 10.605, 4.324], [9.255, 7.219, 2.597], [9.579, 6.72, 6.288], [3.591, 7.176, 8.503], [1.295, 3.327, 0.772], [9.486, 1.084, 8.813], [6.874, 0.745, 10.711], [7.761, 1.481, 5.0], [3.56, 1.259, 9.596]]}}, "run_times": ["melt and quench on the learned potential PET-MAD-S 1.6 (with VASP's single points, to correct its pressure), 6 runs (97 to 104 atoms): 5,312 to 11,431 s each on 4 vCPUs (AMD EPYC).", "r²SCAN+rVV10 relaxation in VASP, 6 runs (97 to 104 atoms): 574 to 7,866 s each on 16 vCPUs (AMD EPYC, Intel Xeon).", "r²SCAN response to a field in VASP, 4 runs (97 to 104 atoms): 1,781 to 2,613 s each on 16 vCPUs (AMD EPYC).", "r²SCAN+rVV10 force constants in VASP, 4 runs (97 to 104 atoms): 523 to 1,175 s each on 16 vCPUs (AMD EPYC, Intel Xeon).", "r²SCAN+rVV10 elastic constants in VASP, 5 runs (97 to 104 atoms): 698 to 1,655 s each on 16 vCPUs (AMD EPYC, Intel Xeon).", "HSE06 levels in VASP, 4 runs (97 to 104 atoms): 246 to 472 s each on 16 vCPUs (AMD EPYC).", "r²SCAN optical spectrum in VASP, 4 runs (97 to 104 atoms): 477 to 809 s each on 16 vCPUs (AMD EPYC, Intel Xeon).", "r²SCAN+rVV10 elastic constants in VASP, with no result: 1,464 s on 16 vCPUs (AMD EPYC)."]}